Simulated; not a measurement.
{"formula": "AgScGeS3", "space_group": "Cmcm", "property": "infrared spectrum", "method": {"name": "r²SCAN, from the harmonic vibrations at Γ and the Born charges", "program": "dft", "known_error": "In our tests of r²SCAN on 200 measured infrared and Raman lines of 41 crystals, half of the frequencies were within 1.6% and nine in ten within 7%, soft ones worst, but no intensity was compared with a measurement."}, "notes": ["By symmetry, the optical modes are 5Ag + 4B1g + B2g + 5B3g, seen in Raman spectra alone; 6B1u + 6B2u + 4B3u, seen in infrared spectra alone; and 2Au, seen in neither.", "Only a few kinds of bond are examined in naming a mode's motion, so it may also stretch others.", "The lines are at their harmonic, transverse frequencies, and a negative one is imaginary. Stability away from Γ wasn't calculated. Intensities are areas, averaged over directions and for a mole of the formula as it's written. A relative one has the largest as 100, and is null where symmetry forbids the line. Brackets give the direction of the field that is absorbed. Only the main shares of the kinetic energy are given.", "The remaining notes are on the crystal's structure and ground state.", "r²SCAN puts Cu's and Ag's filled d levels too high, so such a compound's gap is typically 0.6 to 1.1 eV too narrow, and can close."], "caution": "Some of these results are doubtful; see the notes after them.", "values": {"infrared_active_lines": 16, "strongest_line_cm-1": null, "as_calculated_for_the_unstable_structure": {"strongest_line_cm-1": 237, "its_intensity_km_per_mol": 831, "total_intensity_km_per_mol": 3687, "highest_polar_longitudinal_frequency_cm-1": 370, "lines": [{"frequency_cm-1": -91, "symmetry": "B1u (∥ c)", "relative_intensity": 46, "raman_active": false, "kinetic_energy": "Ge 68%, Sc 15%", "motion": "stretches Ge–S"}, {"frequency_cm-1": 21, "symmetry": "B3g", "relative_intensity": null, "raman_active": true, "kinetic_energy": "Ge 95%", "motion": "stretches Ge–S"}, {"frequency_cm-1": 34, "symmetry": "B1g", "relative_intensity": null, "raman_active": true, "kinetic_energy": "Ag 99%"}, {"frequency_cm-1": 38, "symmetry": "B3u (∥ a)", "relative_intensity": 0, "raman_active": false, "kinetic_energy": "Ag 65%, S 17%"}, {"frequency_cm-1": 54, "symmetry": "Ag", "relative_intensity": null, "raman_active": true, "kinetic_energy": "Ag 91%"}, {"frequency_cm-1": 65, "symmetry": "Au", "relative_intensity": null, "raman_active": false, "kinetic_energy": "S 54%, Sc 46%"}, {"frequency_cm-1": 73, "symmetry": "B2u (∥ b)", "relative_intensity": 1, "raman_active": false, "kinetic_energy": "Ag 65%, S 18%"}, {"frequency_cm-1": 74, "symmetry": "B1g", "relative_intensity": null, "raman_active": true, "kinetic_energy": "Ge 80%, S 19%"}, {"frequency_cm-1": 80, "symmetry": "B3u (∥ a)", "relative_intensity": 0, "raman_active": false, "kinetic_energy": "Ge 50%, S 27%, Sc 21%"}, {"frequency_cm-1": 83, "symmetry": "B1u (∥ c)", "relative_intensity": 12, "raman_active": false, "kinetic_energy": "S 66%, Sc 28%"}, {"frequency_cm-1": 89, "symmetry": "B3g", "relative_intensity": null, "raman_active": true, "kinetic_energy": "Ag 68%, S 28%"}, {"frequency_cm-1": 108, "symmetry": "Ag", "relative_intensity": null, "raman_active": true, "kinetic_energy": "Ge 64%, S 28%"}, {"frequency_cm-1": 118, "symmetry": "B2u (∥ b)", "relative_intensity": 0, "raman_active": false, "kinetic_energy": "S 42%, Ge 33%, Sc 25%"}, {"frequency_cm-1": 127, "symmetry": "B1u (∥ c)", "relative_intensity": 4, "raman_active": false, "kinetic_energy": "Sc 49%, Ag 32%, S 19%"}, {"frequency_cm-1": 209, "symmetry": "B1g", "relative_intensity": null, "raman_active": true, "kinetic_energy": "S 93%"}, {"frequency_cm-1": 209, "symmetry": "B2g", "relative_intensity": null, "raman_active": true, "kinetic_energy": "S 100%"}, {"frequency_cm-1": 211, "symmetry": "B3u (∥ a)", "relative_intensity": 53, "raman_active": false, "kinetic_energy": "S 78%, Ge 22%", "motion": "stretches Ge–S"}, {"frequency_cm-1": 215, "symmetry": "B1g", "relative_intensity": null, "raman_active": true, "kinetic_energy": "S 88%", "motion": "stretches Ge–S"}, {"frequency_cm-1": 228, "symmetry": "B2u (∥ b)", "relative_intensity": 3, "raman_active": false, "kinetic_energy": "Sc 70%, S 27%"}, {"frequency_cm-1": 233, "symmetry": "Au", "relative_intensity": null, "raman_active": false, "kinetic_energy": "Sc 54%, S 46%"}, {"frequency_cm-1": 237, "symmetry": "B3u (∥ a)", "relative_intensity": 100, "raman_active": false, "kinetic_energy": "Sc 52%, S 48%"}, {"frequency_cm-1": 240, "symmetry": "B3g", "relative_intensity": null, "raman_active": true, "kinetic_energy": "S 85%"}, {"frequency_cm-1": 240, "symmetry": "Ag", "relative_intensity": null, "raman_active": true, "kinetic_energy": "S 94%", "motion": "stretches Ge–S"}, {"frequency_cm-1": 266, "symmetry": "B1u (∥ c)", "relative_intensity": 70, "raman_active": false, "kinetic_energy": "S 47%, Sc 26%, Ag 25%", "motion": "stretches Ag–S"}, {"frequency_cm-1": 287, "symmetry": "B2u (∥ b)", "relative_intensity": 51, "raman_active": false, "kinetic_energy": "S 67%, Ge 27%", "motion": "stretches Ge–S"}, {"frequency_cm-1": 292, "symmetry": "Ag", "relative_intensity": null, "raman_active": true, "kinetic_energy": "S 81%, Ge 19%", "motion": "stretches Ge–S"}, {"frequency_cm-1": 293, "symmetry": "B3g", "relative_intensity": null, "raman_active": true, "kinetic_energy": "S 90%", "motion": "stretches Ag–S"}, {"frequency_cm-1": 302, "symmetry": "B2u (∥ b)", "relative_intensity": 16, "raman_active": false, "kinetic_energy": "S 56%, Sc 39%"}, {"frequency_cm-1": 307, "symmetry": "Ag", "relative_intensity": null, "raman_active": true, "kinetic_energy": "S 95%"}, {"frequency_cm-1": 320, "symmetry": "B1u (∥ c)", "relative_intensity": 36, "raman_active": false, "kinetic_energy": "S 52%, Sc 46%"}, {"frequency_cm-1": 330, "symmetry": "B2u (∥ b)", "relative_intensity": 45, "raman_active": false, "kinetic_energy": "S 60%, Sc 40%"}, {"frequency_cm-1": 346, "symmetry": "B1u (∥ c)", "relative_intensity": 7, "raman_active": false, "kinetic_energy": "S 76%, Sc 21%"}, {"frequency_cm-1": 351, "symmetry": "B3g", "relative_intensity": null, "raman_active": true, "kinetic_energy": "S 95%"}]}}, "structure": {"cell": {"a": 3.67, "b": 13.746, "c": 10.032}, "sites": [["Ag", "4c", 0, 0.3298, 0.25], ["Sc", "4a", 0, 0, 0], ["Ge", "4c", 0, 0.6663, 0.25], ["S", "4c", 0, 0.0488, 0.25], ["S", "8f", 0, 0.3707, 0.0165]], "relaxed_in": "r²SCAN", "starting_structure": "a calculated one from the Open Quantum Materials Database"}, "ground_state": {"method": "r²SCAN", "program": "dft", "energy_above_hull_meV_per_atom": 94, "magnetic_order": "none"}, "notes_on_the_results": {"notes": ["No line or strength counts as a value, since the structure is unstable.", "The Born charges, as means over directions and each element's atoms, are 0.95 for Ag, 3.98 for Sc, 3.16 for Ge and −2.70 for S. A line's dipole needn't follow from the mean Born charges, since their principal values run from 0.55 to 1.52 for Ag, from 2.24 to 5.03 for Sc, from 1.71 to 4.86 for Ge and from −3.26 to −2.22 for S.", "An imaginary frequency means that in r²SCAN the crystal would distort along that vibration. Moving the atoms along the vibration at 91i cm⁻¹ would lower the space group to Cmc2_1."]}, "run_times": {"this_property": ["r²SCAN DFPT Γ-point phonons, permittivity and Born charges with their ground state (12 atoms, 120 k-points, further k-points of its own for the field's response): 1.8 min on 16 vCPUs (Intel Xeon)."]}}